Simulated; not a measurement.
{"formula": "C4H4O2N2", "space_group": "P-1", "property": "refractive index and optical absorption", "method": {"name": "r²SCAN+rVV10 by independent particles, moved to HSE06's gap, without excitons, local fields, phonons or spin–orbit coupling", "program": "dft", "known_error": "In our tests on three crystals of molecules or rare-gas atoms the refractive index was 6 to 9% too high, partly because their relaxed cells are denser than the measured ones."}, "notes": ["Local fields, which are strong in a molecule or a molecular ion, would lower the index most along its bonds, and can halve the birefringence, though they hardly changed a carbonate's.", "The onsets rest on HSE06's gap, which is too narrow in such crystals, and leave out excitons, which lower a real edge and so take back much of that error, or reverse it. In our two tests, that gap lay 0.3 and 0.4 eV above the measured edge of absorption.", "Coordinates of k are in the reciprocal axes of the conventional cell.", "The remaining notes are on the crystal's structure and ground state.", "In a crystal of molecules, the gap in r²SCAN+rVV10 was typically 35 to 45% narrower than by G₀W₀ in our tests."], "structure": {"cell": {"a": 5.61, "b": 5.75, "c": 7.016, "alpha": 82.26, "beta": 81.29, "gamma": 73.69}, "sites": [["C", "2i", 0.1032, 0.1553, 0.1499], ["C", "2i", 0.1396, 0.7495, 0.3068], ["C", "2i", 0.1552, 0.7885, 0.7764], ["C", "2i", 0.248, 0.9272, 0.1906], ["H", "2i", 0.1768, 0.2969, 0.0644], ["H", "2i", 0.1892, 0.2909, 0.5417], ["H", "2i", 0.4463, 0.8739, 0.1421], ["H", "2i", 0.4714, 0.5399, 0.7458], ["O", "2i", 0.2583, 0.5324, 0.354], ["O", "2i", 0.2955, 0.5648, 0.8187], ["N", "2i", 0.1075, 0.171, 0.6317], ["N", "2i", 0.2588, 0.9468, 0.6689]], "relaxed_in": "r²SCAN+rVV10", "starting_structure": "a measured one from the Crystallography Open Database"}, "values": {"refractive_index_at_long_wavelengths": 1.79, "electronic_permittivity": 3.22, "refractive_index_at_589_nm": 1.85, "refractive_index_at_589_nm_by_polarisation": {"at 26° from c": 1.48, "at 38° from a": 1.91, "at 42° from b": 2.11}, "birefringence_at_long_wavelengths": 0.564, "birefringence_at_589_nm": 0.623, "abbe_number": 18, "onset_of_direct_absorption_at_1_per_μm_eV": 3.58, "onset_above_band_gap_eV": 0.19, "onset_of_direct_absorption_at_10_per_μm_eV": 3.88, "direct_absorption_at_589_nm_per_μm": 0, "efficiency_of_an_ideal_solar_cell_0.5_μm_thick_by_direct_absorption_percent": 0.9}, "ground_state": {"method": "r²SCAN+rVV10", "program": "dft", "energy_above_hull_meV_per_atom": 251, "magnetic_order": "none"}, "notes_on_the_results": {"notes": ["Every transition is moved up by 0.91 eV, which makes the least direct gap 3.56 eV, as in HSE06. The band gap in HSE06 is 3.39 eV, and without phonons nothing is absorbed between the two.", "The transition across r²SCAN+rVV10's least direct gap, at a point near k = (0.48, 0.45, 0.28), is weak: its Kane energy 2|p|²/m is 0.04 eV, as a mean over polarisations. The first transition at that point whose mean Kane energy is 1 eV or more lies 2.16 eV higher.", "Some polarisation reaches 1 per μm at 3.56 eV, and at 4.47 eV all of them do, a spread of 0.91 eV. The first polarisation lies at 45° from c and the last at 5° from c, 49° apart.", "Up to 11 eV, the mean ε₂, smoothed by 0.1 eV, has 5 peaks, of which the lowest in energy and the most prominent are 2.8 at 4.1 eV, 6.6 at 6.0 eV, 1.6 at 7.9 eV and 2.0 at 9.0 eV.", "The remaining notes are on the crystal's structure and ground state.", "Its volume ends 7% smaller than in the measured structure from which it began. The calculation leaves out thermal and zero-point expansion.", "Another structure of this formula, a measured one (COD 2233232) in space group Pna2_1, made of separate C₄H₄O₂N₂ molecules whose atoms are bonded differently, lies 103 meV per atom below the crystal."]}, "run_times": {"this_property": ["HSE06 single point with band energies (24 atoms, 48 k-points, bands at 6 k-points): 46 s on 16 vCPUs (Intel Xeon).", "r²SCAN+rVV10 single point with independent-particle optics (24 atoms, 80 k-points, 97 bands, k·p interpolation between the k-points): 24 s on 16 vCPUs (Intel Xeon).", "r²SCAN+rVV10 single point with independent-particle optics (24 atoms, 80 k-points, 1 k-point for the optics, 34 empty bands): 14 s on 16 vCPUs (Intel Xeon).", "Together these used 22 vCPU-minutes."]}}